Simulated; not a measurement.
{"formula": "K3PuV2O8", "space_group": "P-3m1", "property": "relaxed structure and formation energy", "method": {"name": "r²SCAN", "program": "dft", "known_error": "On compounds of Pa to Cm in our tests, with or without rVV10, it missed over 50 measured formation enthalpies by 0.07 to 0.08 eV per atom and 147 volumes by 2.2% on average."}, "notes": ["A learned potential took the relaxation's first steps, and DFT finished it. No distortion of lower symmetry was looked for, except any that an order of spins or orbitals brings, so the crystal may be unstable against one.", "The values with spin–orbit coupling rest on a further run, with no atom moved and the spins started along c. All the others leave it out. With Pa to Cm we haven't tested the coupling's effect on the formation energy against measurement, and it can differ much between functionals and between programs.", "The hull is built from a list of measured and predicted phases of these elements, in the same method. Most of those were relaxed by a learned potential and then loosely by DFT, which in a few left the potential's cell as it was.", "In our tests the cohesive energies of 22 transition metals missed by 0.4 eV per atom on average, and a compound carries its elements' errors in proportion.", "In our tests the cohesive energies of Th to Cm missed by up to 1 eV per atom.", "The density takes Pu's mass number as 244.", "A label such as K1 counts that element's sites, in the structure's order.", "The formation energy is relative to bcc K, distorted δ-Pu (not its usual form, antiferromagnetic in r²SCAN, unlike the real metal), bcc V and O₂ molecules.", "Our list of phases has no other structure of this formula, so none was compared.", "A partly filled 5f shell has several states in r²SCAN, and a calculation can end in one that is up to 0.1 eV per atom above the lowest, with another gap and another ranking of the magnetic orders.", "The moments on plutonium are the spins alone, without the orbital moment, which opposes the spin and is usually as large or larger. The real moments on plutonium, and their order, may be quite different, or they may vanish. With five 5f electrons plutonium's real moment is about 1 μB at most, and with six it is zero, so a larger spin here doesn't mean a larger real moment.", "Plutonium has no stable isotope, so this crystal is radioactive.", "Its two gaps alone don't show whether spin–orbit coupling has inverted the bands.", "With spin–orbit coupling a gap in r²SCAN is usually too narrow, unless the bands are inverted, so it needn't be nearer the real one than the gap without.", "r²SCAN can choose the wrong magnetic order, or give one to a crystal that really has none."], "caution": "Some of these results are doubtful; see the notes after them.", "structure": {"cell": {"a": 5.954, "c": 7.641}, "sites": [["K", "1a", 0, 0, 0], ["K", "2d", "1/3", "2/3", 0.316], ["Pu", "1b", 0, 0, 0.5], ["V", "2d", "1/3", "2/3", 0.7688], ["O", "2d", "1/3", "2/3", 0.9841], ["O", "6i", 0.1756, 0.8244, 0.6871]], "relaxed_in": "r²SCAN", "before_relaxation": {"source": "a calculated one from the Alexandria database", "space_group": "P-3m1", "cell": {"a": 6.053, "c": 7.732}, "sites": [["K", "1a", 0, 0, 0], ["K", "2d", "1/3", "2/3", 0.3083], ["Pu", "1b", 0, 0, 0.5], ["V", "2d", "1/3", "2/3", 0.7584], ["O", "2d", "1/3", "2/3", 0.976], ["O", "6i", 0.1742, 0.8258, 0.6769]]}}, "values": {"formation_energy_eV_per_atom": -2.709, "energy_above_hull_meV_per_atom": 14, "cohesive_energy_eV_per_atom": 5.41, "band_gap_eV": 0.64, "gap_is_direct": false, "least_direct_gap_eV": 0.65, "density_g_per_cm3": 4.19, "volume_Å3_per_atom": 16.76, "magnetic_order": "ferromagnetic", "kind_of_order_is_decided_in_this_method": false, "net_moment_μB_per_formula_unit": 5.0, "formation_energy_with_spin_orbit_eV_per_atom": -2.702, "band_gap_with_spin_orbit_eV": 0.12, "dimensions_of_bonding": 3, "is_polar": false, "nearest_neighbours_Å": {"V–O": 1.65, "Pu–O": 2.31, "K–O": 2.54}, "neighbours": {"K1": "12 O (6 at 3.00 and 6 at 3.44 Å)", "K2": "10 O (1 at 2.54, 6 at 2.98 and 3 at 3.27 Å)", "Pu": "6 O at 2.31 Å [PuO₆ octahedron, angles 86 to 94°]", "V": "4 O (1 at 1.65 and 3 at 1.74 Å) [VO₄ tetrahedron]", "O1": "1 V at 1.65 Å and 4 K (1 at 2.54 and 3 at 3.44 Å)", "O2": "1 V at 1.74 Å, 1 Pu at 2.31 Å and 4 K (2 at 2.98, 1 at 3.00 and 1 at 3.27 Å)"}, "shortest_distances_of_other_pairs_Å": {"K–V": 3.46, "K–Pu": 3.71}, "lowest_mixture_of_other_formulas": [{"formula": "K4V2O7", "space_group": "C2/m", "share_of_atoms": 0.631, "formation_energy_eV_per_atom": -2.468, "structure_is_from": "the Materials Project"}, {"formula": "PuO2", "space_group": "Fm-3m", "share_of_atoms": 0.214, "formation_energy_eV_per_atom": -3.581, "structure_is_from": "the Materials Project"}, {"formula": "K3V3O8", "space_group": "P-3m1", "share_of_atoms": 0.08, "formation_energy_eV_per_atom": -2.553, "structure_is_from": "the Materials Project"}, {"formula": "KV10O15", "space_group": "Cmce", "share_of_atoms": 0.074, "formation_energy_eV_per_atom": -2.6, "structure_is_by_analogy": true}], "energy_above_that_mixture_meV_per_atom": 14}, "notes_on_the_results": {"notes": ["Through its 6 O, Pu shares corners with 6 V. Through its 4 O, V shares corners with 3 Pu. That count leaves out K.", "The magnetic order is undecided, since the lowest states are too close to rank with confidence.", "The gap depends on the order: in r²SCAN and on the same k-points, another state, with opposed spins and no net moment, has a gap that is 0.05 eV wider.", "The band gap is indirect, from L to Γ. Both edges of the gap belong to the majority spin. The least direct gap within one spin lies at Γ. r²SCAN puts the filled 5f levels of plutonium too high and the empty ones too low, so the real gap may be much wider than r²SCAN's, as it was by 1.5 to 2 eV in our tests of three dioxides.", "A run with spin–orbit coupling can settle in several states, so it was started both afresh and from the saved density of a run without the coupling. The start from the density gives the values with the coupling, since it ended 143 meV per Pu atom below the fresh start, which had no gap, or one under 0.05 eV. These starts can't rule out a still lower state. Each run that read the density was on the DFT code, and its time includes a repeat of the run that saved it."]}, "run_times": {"relaxation_and_ground_state": ["The learned potential PET-OMat, first guess at the structure, which DFT may not use (14 atoms): 9 s on 4 vCPUs (Intel Xeon).", "r²SCAN single point, 4 runs (spin-polarised): from 26 s (14 atoms, 36 k-points) to 37 s (14 atoms, 144 k-points, light settings) on 4 vCPUs (Intel Xeon), summing to 2.1 min.", "r²SCAN single point, 8 runs (spin-polarised): from 8 s (28 atoms, 36 k-points, light settings) to 4.6 min (56 atoms, 96 k-points) on 16 vCPUs, summing to 8.3 min.", "r²SCAN relaxation (14 atoms, 100 k-points, spin-polarised, 7 steps): 37 s on 16 vCPUs (Intel Xeon).", "r²SCAN single point with band energies, 2 runs (14 atoms, 384 k-points, spin-polarised): 29 s (bands at 19 k-points) and 52 s (bands at 74 k-points) on 16 vCPUs (Intel Xeon).", "r²SCAN single point with band energies (14 atoms, 72 k-points, bands at 14 k-points, spin-polarised): 17 s on 4 vCPUs (AMD EPYC).", "r²SCAN+SOC single point with band energies (14 atoms, 72 k-points, bands at 14 k-points): 32 s on 16 vCPUs (AMD EPYC).", "r²SCAN+SOC single point with band energies, 2 runs (14 atoms, 72 k-points): 3.3 min (bands at 14 k-points) and 6.4 min (with a search for the band edges over many further k-points) on 4 vCPUs (Intel Xeon).", "Together these used 3.7 vCPU-hours."]}}